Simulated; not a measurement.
{"formula": "CsHg2InBr8", "space_group": "P-1", "property": "electric field gradients and quadrupole couplings", "method": {"name": "r²SCAN+rVV10", "program": "dft", "known_error": "These runs use's own PAW data, which differ from the ground state's."}, "notes": ["The gradients are for atoms at rest. Vzz is the tensor's principal value of largest size. A coupling is the size of eQVzz/h, for the isotope's tabulated quadrupole moment Q (Stone, IAEA, INDC(NDS)-0833, 2021). A site's number counts its element's sites in the structure's order.", "Spin–orbit coupling is left out, which can move the gradients at and beside Hg and In. In our tests it moved some heavy elements' by next to nothing, and Bi's in Bi₂Se₃ by over half.", "We haven't compared a gradient at Hg with measurement, so the known error doesn't cover it.", "The remaining notes are on the crystal's structure and ground state.", "The gap of a halide in r²SCAN+rVV10 is typically 25 to 35% too narrow, by our tests."], "caution": "Some of these results are doubtful; see the notes after them.", "structure": {"cell": {"a": 6.94, "b": 6.788, "c": 8.783, "alpha": 73.66, "beta": 83.73, "gamma": 81.09}, "sites": [["Cs", "1a", 0, 0, 0], ["Hg", "2i", 0.5357, 0.4802, 0.2232], ["In", "1g", 0, 0.5, 0.5], ["Br", "2i", 0.0734, 0.5601, 0.7868], ["Br", "2i", 0.2217, 0.1539, 0.5602], ["Br", "2i", 0.3086, 0.719, 0.3621], ["Br", "2i", 0.4753, 0.2033, 0.0911]], "relaxed_in": "r²SCAN+rVV10", "starting_structure": "a calculated one from the Alexandria database"}, "values": {"sites": {"Cs": {"Vzz_1e21_V_per_m2": -1.88, "asymmetry": 0.33, "isotope": "133Cs", "quadrupole_coupling_size_MHz": 0.156, "highest_NQR_line_MHz": 0.033}, "Hg": {"Vzz_1e21_V_per_m2": 31.1, "asymmetry": 0.67, "Vzz_axis": "at 89° to its shortest bond (to Br)", "isotope": "201Hg", "quadrupole_coupling_size_MHz": 291, "highest_NQR_line_MHz": 156}, "In": {"Vzz_1e21_V_per_m2": -16.6, "asymmetry": 0.08, "isotope": "115In", "quadrupole_coupling_size_MHz": 310, "highest_NQR_line_MHz": 51.7}, "Br1": {"Vzz_1e21_V_per_m2": -24.4, "asymmetry": 0.86, "isotope": "79Br", "quadrupole_coupling_size_MHz": 182, "highest_NQR_line_MHz": 102}, "Br2": {"Vzz_1e21_V_per_m2": 37.1, "asymmetry": 0.16, "isotope": "79Br", "quadrupole_coupling_size_MHz": 277, "highest_NQR_line_MHz": 139}, "Br3": {"Vzz_1e21_V_per_m2": 32.2, "asymmetry": 0.71, "isotope": "79Br", "quadrupole_coupling_size_MHz": 240, "highest_NQR_line_MHz": 130}, "Br4": {"Vzz_1e21_V_per_m2": 33.0, "asymmetry": 0.43, "isotope": "79Br", "quadrupole_coupling_size_MHz": 246, "highest_NQR_line_MHz": 127}}}, "ground_state": {"method": "r²SCAN+rVV10", "program": "dft", "energy_above_hull_meV_per_atom": 34, "magnetic_order": "none"}, "notes_on_the_results": {"notes": ["Where the asymmetry is near 1, Vzz's sign and axis say little.", "The remaining notes are on the crystal's structure and ground state.", "The crystal's relaxation moved far from the starting structure."]}, "run_times": {"this_property": ["r²SCAN+rVV10 single point with electric field gradients (12 atoms, 120 k-points): 56 s on 4 vCPUs (Intel Xeon)."]}}